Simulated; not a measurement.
{"formula": "C6H11N3", "space_group": "C2/c", "property": "point defect", "of": {"defect": "P on N's site", "site": ["N", "8f", 0.0951, 0.067, 0.0851]}, "method": {"name": "r²SCAN+rVV10 supercell at one k-point, searched from several starting structures in PBEsol, relaxed in VASP, given its energies by single points in our DFT code, corrected for its size, and set against HSE06's band edges", "program": "VASP 6.6.1 for the supercells' structures, with our DFT code for their energies, our DFT code for the band edges and the permittivity, and pydefect 0.10.1 for the correction", "known_error": "This sort of defect wasn't checked systematically, but donors' levels deeper than 0.1 eV were 0.4 eV from measured ones on average, and anion vacancies' 0.6 eV; formation energies were 0.5 eV off for Schottky and Frenkel pairs, nearly all in halides, and a like calculation of neutral oxygen vacancies was 0.8 eV off. All those tests but the oxygen vacancies' had VASP's energies for the supercells, and not our DFT code's. The cells weren't relaxed again in our DFT code, which would usually change the energies only slightly."}, "notes": ["Charges from +2 to −2 were calculated, in a supercell of 160 atoms whose images lie 10.0 Å apart. There, at one mean-value k-point, away from Γ, VASP relaxed 18 defect structures with PBEsol, and then, with r²SCAN+rVV10, the best at each charge that the defect held. A relaxation stops, often at its first step in the second functional, once it is predicted to gain under 4 meV more in the first or 8 meV in the second, and that gain is counted. One that runs out of steps may have up to 50 meV left. The size correction (after Kumagai and Oba) uses a static permittivity of 2.9 to 3.5 by axis. Of three sites it is on the one that is lowest at a charge of 0, by 0.21 and 0.71 eV in PBEsol. Its other charges were started only there, and on another site its levels may differ.", "An electron that might trap itself beside it wasn't sought. Only the nearest neighbours are listed, so longer bonds may be left out. HSE06 often makes so wide a gap too narrow, by a few tenths of an eV or, in the widest, by over 2 eV, so levels may lie further from one edge or both than is given, and one just inside the true gap may be missed. The edges' error also passes into the formation energies of charged states, and of those with a shallow or localised carrier.", "The remaining notes are on the crystal's structure and ground state.", "In a crystal of molecules, the gap in r²SCAN+rVV10 was typically 35 to 45% narrower than by G₀W₀ in our tests."], "caution": "Some of these results are doubtful; see the notes after them.", "structure": {"cell": {"a": 18.629, "b": 7.373, "c": 9.602, "beta": 101.21}, "sites": [["C", "8f", 0.049, 0.2235, 0.0972], ["C", "8f", 0.0766, 0.3555, -0.0039], ["C", "8f", 0.1001, 0.0807, 0.6864], ["C", "8f", 0.1586, 0.1373, 0.0509], ["C", "8f", 0.1558, 0.2173, 0.6544], ["C", "8f", 0.2286, 0.1232, 0.6586], ["H", "8f", 0.0089, 0.1883, 0.4318], ["H", "8f", 0.0447, 0.3409, 0.8872], ["H", "8f", 0.0459, 0.1421, 0.6764], ["H", "8f", 0.0605, 0.2759, 0.207], ["H", "8f", 0.072, 0.4965, 0.0274], ["H", "8f", 0.1162, 0.0299, 0.7958], ["H", "8f", 0.137, 0.2745, 0.5484], ["H", "8f", 0.1619, 0.3268, 0.7321], ["H", "8f", 0.2321, 0.2841, 0.3751], ["H", "8f", 0.2481, 0.4186, 0.2321], ["H", "8f", 0.2653, 0.0922, 0.0396], ["N", "8f", 0.0951, 0.067, 0.0851], ["N", "8f", 0.1529, 0.3031, 0.002], ["N", "8f", 0.2185, 0.0318, 0.0621]], "relaxed_in": "r²SCAN+rVV10", "starting_structure": "a measured one from the Crystallography Open Database"}, "values": {"host_band_gap_eV": 5.37, "stable_charges": [0], "further_charges_may_be_stable": true, "transition_levels": [], "formation_energy_with_fermi_level_at_valence_band_top_eV": {"0": 1.19}, "formation_energy_with_fermi_level_in_mid_gap_eV": 1.19, "growth_for_these_energies": {"chemical_potentials_from_elements_at_0_K_eV": {"P": -0.89, "N": -0.49}, "in_equilibrium_with": ["the phases into which the crystal would decompose, in its place", "elemental C", "solid CH₄ from the Materials Project", "solid NH₃ from the Materials Project", "solid P₃N₉H₁₂ from the Materials Project"]}}, "ground_state": {"method": "r²SCAN+rVV10", "program": "our DFT code", "energy_above_hull_meV_per_atom": 141, "magnetic_order": "none"}, "notes_on_the_results": {"notes": ["Aligned by the mean electrostatic potential, HSE06's valence-band top lies 0.54 eV below r²SCAN+rVV10's, and its conduction-band bottom 0.44 eV above r²SCAN+rVV10's, whose gap is 4.39 eV with the supercell's settings. Unless it is said below, a deep level stays put while those edges move, so its depth changes by that edge's shift.", "The formation energies and levels are from single points in our DFT code with r²SCAN+rVV10, at the same k-point, on the structures that VASP relaxed: the perfect cell's and the defect's at charges of 0, −1 and −2. The elements' energies are our DFT code's too, as the chemical potentials are. The structures, the spins, the orbitals that decide which states count and the relaxation that follows a capture are VASP's. So are r²SCAN's own gap and band edges above.", "At a charge of 0, it has 3 C at 1.83 Å, where N had 3 C at 1.39 to 1.46 Å, and lies 0.6 Å off the site, and 3 H atoms have moved 0.6 to 0.7 Å away from the defect's site. At a charge of −1, with one unpaired electron and 55% of the atoms' spin on one C, it has 3 C at 1.78 to 1.86 Å, where N had 3 C at 1.39 to 1.46 Å, and lies 0.9 Å off the site, and 3 H atoms have moved 0.9 to 1.0 Å off their sites.", "At a charge of −2 it or the atoms near it can rearrange, but the best such structure that was found misses being stable by 0.28 eV where it comes nearest: it has 3 C at 1.78 to 1.87 Å, where N had 3 C at 1.39 to 1.46 Å, and lies 1.0 Å off the site, and 3 H atoms have moved 1.1 to 1.5 Å off their sites.", "By these energies the crystal can't form from H₂ and N₂ at 1000 K and 1 bar (−0.71 eV for H and −1.03 eV for N), so, of the growths that its competing phases allow, the one that needs the least of those gases is taken, whether or not it is the best. These energies put the crystal 141 meV per atom above its competing phases of other formulas, so it is taken as level with them, which narrows the chemical potentials' range or fixes them.", "The following capture's numbers are only for information, and aren't settled, since the energy of one of its two charges isn't. At a charge of −1 the defect can capture a hole from the valence-band top, which frees 4.92 eV. The atoms then move, by 7.6 amu^½ Å in mass-weighted distance, and give 1.86 eV to phonons, so the emission peaks at 3.06 eV. Of that relaxation, 0.14 eV is the correction for the cell's size, mostly for the ions' polarisation beyond it. The motion and its forces are only those within the cell. By the forces that set off that motion, the phonons' mean energy is 82 meV, and so the Huang–Rhys factor is 23. That makes the band 0.92 eV wide at half its height in the cold, and 0.96 eV at 300 K. The two states' parabolas cross 1.3 eV up, which is the classical barrier to capture without light. Any error in HSE06's gap passes into these energies.", "At a charge of −1, but for the move of the conduction-band bottom to HSE06's, electrons are bound hardly more deeply than in the perfect crystal, if at all, and may lie on the host. So that charge isn't counted. Whether a charge more negative than 0 is stable isn't known, since that turns on an energy that this method can't give.", "These numbers aren't settled, and are only for information. With the Fermi level at the valence-band top, the formation energy came out at 6.11 eV at a charge of −1 and 11.77 eV at −2. Counted from the valence-band top, the runs put the level (0/−1) at 4.92 eV.", "No growth is in equilibrium with so unstable a crystal. Its own atoms' chemical potentials are on average 0.14 eV higher than those that are used, and one element's may be many times that, which would shift the formation energies, but not the levels. The supercell's shape and volume were held, and the strain around this P reaches its images, so the formation energies may be too high or too low.", "The remaining notes are on the crystal's structure and ground state.", "Its volume ends 6% smaller than in the measured structure from which it began. The calculation leaves out thermal and zero-point expansion."]}, "run_times": {"this_property": ["Our DFT code, r²SCAN single point, 2 runs (80 atoms): 8 s (15 k-points) and 40 s (72 k-points) on 16 vCPUs (Intel Xeon).", "Our DFT code, r²SCAN single point with band energies, 3 runs (80 atoms): from 11 s (15 k-points, bands at 16 k-points) to 25 s (15 k-points, bands at 51 k-points) on 16 vCPUs, summing to 54 s.", "Our DFT code, HSE06 single point with band energies (80 atoms, 9 k-points, bands at 2 k-points): 4.7 min on 16 vCPUs (Intel Xeon).", "Our DFT code, r²SCAN DFPT Γ-point phonons, permittivity and Born charges with their ground state (80 atoms, 15 k-points, further k-points of its own for the field's response): 3.6 min on 16 vCPUs (Intel Xeon).", "pydefect, finite-size charge corrections, 19 runs: 2 to 3 s each on 4 vCPUs, summing to 43 s.", "Our DFT code, r²SCAN+rVV10 single point, 4 runs (160 atoms, 1 k-point): from 23 s to 56 s (spin-polarised, charged cell) on 4 vCPUs (Intel Xeon), summing to 2.5 min.", "Our DFT code, r²SCAN+rVV10 single point with band energies (80 atoms, 36 k-points, bands at 4 k-points): 50 s on 4 vCPUs (Intel Xeon).", "Its runs, timed or not, include those on the perfect crystal, and any on an element, but not those behind its hull of competing phases."]}}